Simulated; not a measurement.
{"formula": "Bi5O7F", "space_group": "C2/m", "property": "band gap", "method": {"name": "HSE06, without phonons or spin–orbit coupling, but for the values that name the coupling", "program": "dft", "known_error": "In our tests on 150 semiconductors to which it gave 1 to 4 eV, HSE06 missed the measured gap by 0.3 eV on average, and was up to about 1 eV too narrow in ionic ones."}, "notes": ["HSE06's band edges were sought on its k-mesh, at points where the ground state's bands lie at or near their edges, and where its own levels pointed to a narrower gap. So a place that symmetry doesn't fix is usually taken from those bands, and is only rough.", "The change that spin–orbit coupling makes to the gap is from HSE06 made self-consistent with it.", "In our tests on 16 gaps under 4 eV, HSE06 with the coupling was 0.2 eV narrower than measured on average, and it can be 1 eV narrower in an ionic crystal.", "Coordinates of k are in the reciprocal axes of the conventional cell."], "structure": {"cell": {"a": 18.695, "b": 4.048, "c": 13.233, "beta": 117.39}, "sites": [["Bi", "4i", 0.0196, 0, 0.2698], ["Bi", "4i", 0.1095, 0, 0.071], ["Bi", "4i", 0.2139, 0, 0.8522], ["Bi", "4i", 0.2902, 0, 0.6444], ["Bi", "4i", 0.3991, 0, 0.4705], ["O", "4i", 0.0669, 0, 0.4501], ["O", "4i", 0.1258, 0, 0.2455], ["O", "4i", 0.1792, 0, 0.6779], ["O", "4i", 0.2308, 0, 0.085], ["O", "4i", 0.2807, 0, 0.4524], ["O", "4i", 0.333, 0, 0.8639], ["O", "4i", 0.4331, 0, 0.6604], ["F", "4i", 0.4646, 0, 0.0937]], "relaxed_in": "r²SCAN+rVV10", "starting_structure": "a calculated one from the Alexandria database"}, "values": {"band_gap_eV": 3.24, "gap_type": "indirect", "valence_top_at": "near k = (0.17, 0.4, −0.44)", "conduction_bottom_at": "Γ", "least_direct_gap_eV": 3.51, "least_direct_gap_at": "Γ", "band_gap_with_spin_orbit_eV": 3.12, "least_direct_gap_with_spin_orbit_eV": 3.35}, "ground_state": {"method": "r²SCAN+rVV10", "program": "dft", "energy_above_hull_meV_per_atom": 72, "band_gap_eV": 2.56, "band_gap_with_spin_orbit_eV": 2.44, "magnetic_order": "none"}, "notes_on_the_results": {"notes": ["The remaining notes are on the crystal's structure and ground state.", "Another structure of this formula, one from the Materials Project in space group Ibca, lies 26 meV per atom below the crystal."]}, "run_times": {"this_property": ["HSE06 single point with band energies, 2 runs (26 atoms, bands at 3 k-points): 15 s (12 k-points) and 25 s (24 k-points) on 16 vCPUs (AMD EPYC).", "HSE06+SOC single point with band energies (26 atoms, 12 k-points, bands at 3 k-points): 4.0 min on 32 vCPUs (Intel Xeon).", "Together these used 2.3 vCPU-hours."]}}